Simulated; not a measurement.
{"formula": "LaCoNiAs2", "space_group": "P4/nmm", "property": "relaxed structure and formation energy", "method": {"name": "r²SCAN", "program": "dft", "known_error": "On magnetic metals in our tests, it missed measured formation enthalpies by 0.08 eV per atom and volumes by 2% on average. Its competing phases and elements may have used any of our builds. Put on one zero, their energies agreed within 0.13 meV per atom in nine of ten, but about one magnetic run in fifty ended in another state."}, "notes": ["A learned potential took the relaxation's first steps, and DFT finished it. No distortion of lower symmetry was looked for, except any that an order of spins or orbitals brings, so the crystal may be unstable against one.", "In our tests the cohesive energies of 22 transition metals missed by 0.4 eV per atom on average, and a compound carries its elements' errors in proportion.", "The states at the Fermi level are averaged over about 0.1 eV.", "A label such as As1 counts that element's sites, in the structure's order.", "r²SCAN puts the magnetic metals Cr, Fe and Co too low in energy beside many of their compounds, so one that has been made can seem unstable, most of all where that element is among its competing phases. In our tests, the formation energies of CoSb, Co₂P, Zr₂Co, HfCo₂, FeGe, FeSi and Cr₃Si lay about 0.1 to 0.2 eV per atom above measured ones, but those of Pt's alloys with Cr or Fe (CrPt₃, FePt, FePt₃ and Fe₃Pt) lay about as far below.", "r²SCAN can give a metal moments that are too large, or that the real one lacks, and can choose the wrong order."], "caution": "Some of these results are doubtful; see the notes after them.", "values": {"formation_energy_eV_per_atom": -0.833, "energy_above_hull_meV_per_atom": 44, "cohesive_energy_eV_per_atom": 4.64, "band_gap_eV": 0.0, "states_at_fermi_level_per_eV_per_atom": 0.57, "unenhanced_sommerfeld_coefficient_mJ_per_K2_per_mol_of_atoms": 1.34, "density_g_per_cm3": 7.96, "volume_Å3_per_atom": 16.95, "magnetic_order": "ferromagnetic", "kind_of_order_is_decided_in_this_method": false, "net_moment_μB_per_formula_unit": 1.0, "dimensions_of_bonding": 3, "is_polar": false, "nearest_neighbours_Å": {"Ni–As": 2.38, "Co–As": 2.43, "La–Co": 3.15}, "neighbours": {"La": "4 Co at 3.15 Å, 8 As at 3.20 Å and 4 Ni at 3.26 Å [1 more As at 3.52 Å]", "Co": "4 As at 2.43 Å, 4 Co at 2.99 Å and 4 La at 3.15 Å [CoAs₄ tetrahedron, angles 104 to 121°]", "Ni": "5 As (4 at 2.38 and 1 at 2.46 Å) and 4 La at 3.26 Å [distorted NiAs₅ square pyramid]", "As1": "4 Ni at 2.38 Å and 4 La at 3.20 Å", "As2": "4 Co at 2.43 Å, 1 Ni at 2.46 Å and 4 La at 3.20 Å"}, "shortest_distances_of_other_pairs_Å": {"Ni–Ni": 3.7}, "lowest_mixture_of_other_formulas": [{"formula": "LaNi2As2", "space_group": "Pnma", "share_of_atoms": 0.5, "formation_energy_eV_per_atom": -0.936, "structure_is_from": "our own calculations"}, {"formula": "LaAs", "space_group": "Fm-3m", "share_of_atoms": 0.2, "formation_energy_eV_per_atom": -1.838, "structure_is_from": "the Materials Project"}, {"formula": "CoAs2", "space_group": "P2_1/c", "share_of_atoms": 0.15, "formation_energy_eV_per_atom": -0.277, "structure_is_from": "the Materials Project"}, {"formula": "Co", "share_of_atoms": 0.15}], "energy_above_that_mixture_meV_per_atom": 44}, "structure": {"origin_choice": 2, "cell": {"a": 4.23, "c": 9.474}, "sites": [["La", "2c", 0.25, 0.25, 0.2466], ["Co", "2a", 0.75, 0.25, 0], ["Ni", "2c", 0.25, 0.25, 0.6153], ["As", "2b", 0.75, 0.25, 0.5], ["As", "2c", 0.25, 0.25, 0.8747]], "relaxed_in": "r²SCAN", "before_relaxation": {"source": "a calculated one from the Open Quantum Materials Database", "space_group": "P4/nmm", "origin_choice": 2, "cell": {"a": 4.225, "c": 9.551}, "sites": [["La", "2c", 0.25, 0.25, 0.2473], ["Co", "2a", 0.75, 0.25, 0], ["Ni", "2c", 0.25, 0.25, 0.6188], ["As", "2b", 0.75, 0.25, 0.5], ["As", "2c", 0.25, 0.25, 0.8737]]}}, "notes_on_the_results": {"notes": ["The hull is built from a list of measured and predicted phases of these elements, in the same method. Most of those were relaxed by a learned potential and then loosely by DFT, which in a few left the potential's cell as it was. Where a further search of such a phase's structure and magnetic order ended lower and lowers the hull, that result counts.", "Through its 8 As, La shares faces with 4 La and 5 Ni, edges with 4 La and 4 Co, and corners with 4 La, 8 Co and 4 Ni. Through its 4 As, Co shares edges with 4 La and 4 Co, and corners with 8 La, 4 Co (Co–As–Co 121°) and 4 Ni. Through its 5 As, Ni shares faces with 5 La, edges with 4 Ni, and corners with 4 La, 4 Co and 4 Ni (Ni–As–Ni 125°).", "The formation energy is relative to double hcp La, ferromagnetic fcc Co (lower in r²SCAN than its usual form), ferromagnetic fcc Ni and black As (not its usual form).", "Another structure of this formula, one from OQMD in space group P4/nmm too, is level with the crystal, and has nearly the same volume.", "The magnetic order is undecided, since the lowest states are too close to rank with confidence."]}, "run_times": {"relaxation_and_ground_state": ["The learned potential PET-OMat, first guess at the structure, which DFT may not use (10 atoms): 13 s on 4 vCPUs (AMD EPYC).", "r²SCAN single point, 7 runs (10 atoms): from 12 s (294 k-points, light settings) to 30 s (294 k-points, spin-polarised, light settings) on 4 vCPUs, summing to 2.3 min.", "r²SCAN single point, 11 runs (spin-polarised): from 9 s (10 atoms, 576 k-points) to 50 s (20 atoms, 288 k-points) on 16 vCPUs (AMD EPYC), summing to 5.4 min.", "r²SCAN relaxation, 3 runs (spin-polarised, 6 steps): from 20 s (10 atoms, 256 k-points) to 42 s (20 atoms, 147 k-points) on 16 vCPUs (AMD EPYC), summing to 1.7 min.", "r²SCAN single point with band energies (10 atoms, 576 k-points, bands at 144 k-points, spin-polarised): 24 s on 16 vCPUs (AMD EPYC).", "Together these used 2.2 vCPU-hours."]}}